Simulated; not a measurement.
{"formula": "Sr2Pd2Si", "space_group": "C2/c", "property": "Bader charges", "method": {"name": "r²SCAN, with Bader's analysis of the density", "program": "our DFT code", "known_error": "In our tests on over 100 crystals, our DFT code's and VASP's mean charges of an element differed by 0.01 e in the median, and by about 0.3 e at most, in perchlorates, where our DFT code's match a calculation with all the electrons."}, "notes": ["A Bader charge is not an oxidation state: in a salt it's usually smaller, and in an alloy it also counts how the atoms share the space.", "Our own script averages the atoms' charges, and gives any maximum of the density on a bond between two like atoms of a non-metal or metalloid to those atoms.", "Electrons between the atoms, as in an electride, count as an atom's unless the density has a maximum there."], "caution": "The crystal's structure or ground state is in some doubt; see the notes after the results.", "values": {"mean_charges_e": {"Sr": 1.32, "Pd": -1.14, "Si": -0.36}, "mean_basin_volumes_Å3": {"Sr": 19.9, "Pd": 26.7, "Si": 24.4}}, "structure": {"cell": {"a": 10.024, "b": 5.951, "c": 8.041, "beta": 101.57}, "sites": [["Sr", "8f", 0.1535, 0.1224, 0.1525], ["Pd", "8f", 0.1183, 0.3742, 0.5045], ["Si", "4e", 0, 0.5947, 0.25]], "relaxed_in": "r²SCAN", "starting_structure": "a calculated one from the Alexandria database"}, "ground_state": {"method": "r²SCAN", "program": "our DFT code", "energy_above_hull_meV_per_atom": 51, "magnetic_order": "none"}, "notes_on_the_results": {"notes": ["The remaining notes are on the crystal's structure and ground state.", "The crystal lies 51 meV per atom above another structure of this formula, one built by analogy with a form of Sr₂Pd₂Al, in space group Fdd2."]}, "run_times": {"this_property": ["Our DFT code, r²SCAN single point with Bader charges (10 atoms, 405 k-points): 13 s on 16 vCPUs (AMD EPYC)."]}}